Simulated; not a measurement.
{"formula": "Ba3Fe2PtO9", "space_group": "P6_3mc", "property": "dielectric response", "method": {"name": "PBEsol+U (U = 3.5 eV on Fe) perturbation theory, at 0 K, in its magnetic order", "program": "dft", "known_error": "In our tests of PBEsol on magnetic insulators, nearly all with a U, the electronic permittivity was typically 17% above the measured one (17 crystals, whose mean errors ran from 5 to 40%), and the static one typically 15% off, mostly too high, and at worst by about 43% (19, many measured at room temperature), but no tested crystal had a moment on a 4d or 5d metal."}, "notes": ["The indices and the reflectance, at normal incidence, hold well below the gap and above the vibrations, and the polarisability is by Clausius and Mossotti's relation. A single permittivity is a mean over directions, and the single index and the reflectance follow from the mean electronic permittivity. The principal indices are listed lowest first, and the birefringence is their spread.", "Tensors have x along a and y in the plane of a and b, and a Born tensor is that of the atom at its site's listed position, with a row for each direction of the field. An element's sites are numbered in the structure's order.", "The listed frequencies are harmonic, at Γ and transverse, with each degenerate set given once. Stability away from Γ wasn't calculated.", "The static permittivity is for a cell that keeps its shape, so it leaves out any part from a piezoelectric strain.", "The remaining notes are on the crystal's structure and ground state.", "The ground state's band edges weren't searched for again with spin–orbit coupling, so its gap with that may be too wide. The ground state's two gaps alone don't show whether spin–orbit coupling has inverted the bands.", "In our tests on oxides, the gap in r²SCAN with a U missed measured ones by 0.5 eV on average, and was about as often too wide as too narrow.", "r²SCAN+U can choose the wrong magnetic order, or give one to a crystal that really has none."], "caution": "Some of these results are doubtful; see the notes after them.", "structure": {"cell": {"a": 5.699, "c": 14.095}, "sites": [["Ba", "2a", 0, 0, 0], ["Ba", "2b", "1/3", "2/3", 0.1617], ["Ba", "2b", "1/3", "2/3", 0.8377], ["Fe", "2a", 0, 0, 0.2518], ["Fe", "2b", "1/3", "2/3", 0.5978], ["Pt", "2b", "1/3", "2/3", 0.4081], ["O", "6c", 0.1655, 0.8345, 0.3262], ["O", "6c", 0.1719, 0.8281, 0.6647], ["O", "6c", 0.483, 0.517, 0.5021]], "relaxed_in": "r²SCAN+U (U = 2.5 eV on Fe)", "starting_structure": "a guess, made by putting other elements into another crystal's structure, and relaxing or resizing it with learned potentials"}, "values": {"static_permittivity": 30.7, "electronic_permittivity": 12.5, "ionic_permittivity": 18.2, "refractive_index": 3.54, "principal_refractive_indices": [3.34, 3.34, 3.9], "birefringence": 0.56, "reflectance_below_the_gap": 0.313, "electronic_polarisability_Å3_per_formula_unit": 36.7, "static_permittivity_tensor": [[28.2, 0, 0], [0, 28.2, 0], [0, 0, 35.7]], "electronic_permittivity_tensor": [[11.2, 0, 0], [0, 11.2, 0], [0, 0, 15.2]], "born_charges_e": [{"site": "Ba1", "mean": 2.69, "tensor": [[3.01, 0, 0], [0, 3.01, 0], [0, 0, 2.03]]}, {"site": "Ba2", "mean": 3.05, "tensor": [[3.18, 0, 0], [0, 3.18, 0], [0, 0, 2.77]]}, {"site": "Ba3", "mean": 3.07, "tensor": [[2.95, 0, 0], [0, 2.95, 0], [0, 0, 3.3]]}, {"site": "Fe1", "mean": 5.88, "tensor": [[5.8, 0, 0], [0, 5.8, 0], [0, 0, 6.04]]}, {"site": "Fe2", "mean": 3.87, "tensor": [[3.17, 0, 0], [0, 3.17, 0], [0, 0, 5.28]]}, {"site": "Pt", "mean": 1.97, "tensor": [[1.98, 0, 0], [0, 1.98, 0], [0, 0, 1.96]]}, {"site": "O1", "mean": -2.65, "tensor": [[-2.79, 0.66, -0.82], [0.66, -2.03, 0.47], [-1.84, 1.06, -3.13]]}, {"site": "O2", "mean": -2.49, "tensor": [[-3.07, 1.02, 1.0], [1.02, -1.9, -0.58], [1.87, -1.08, -2.51]]}, {"site": "O3", "mean": -1.7, "tensor": [[-2.19, 0.68, -0.24], [0.68, -1.41, 0.14], [-0.3, 0.17, -1.49]]}], "infrared_active_frequencies_cm-1": [82, 93, 99, 107, 109, 120, 131, 180, 223, 236, 261, 274, 276, 293, 339, 351, 368, 397, 405, 467, 510, 555, 611, 619, 677], "permittivity_that_each_adds": [0.01, 0.0, 1.16, 0.21, 1.78, 0.96, 1.8, 3.24, 3.39, 1.82, 0.19, 0.27, 0.03, 0.56, 0.12, 0.02, 0.08, 0.1, 0.01, 0.28, 1.02, 0.64, 0.0, 0.38, 0.16], "other_optical_frequencies_cm-1": [55, 66, 88, 94, 104, 112, 115, 125, 138, 140, 145, 154, 197, 205, 223, 235, 257, 269, 282, 295, 305, 317, 321, 350, 378, 391, 396, 477, 554, 567, 610, 617, 694], "highest_polar_longitudinal_frequency_cm-1": 693}, "ground_state": {"method": "r²SCAN+U", "program": "dft", "energy_above_hull_meV_per_atom": 0, "magnetic_order": "antiferromagnetic"}, "notes_on_the_results": {"notes": ["For one entry of the Born tensor of the site Pt, PBEsol+U, on its own structure, gives 1.96 e and HSE06 gives 4.04 e. So large a difference is rare in our runs, and either calculation's Born charges may be far off, as may any figure that rests on them.", "In r²SCAN+U the gap is under 0.3 eV, so the crystal was relaxed again in PBEsol+U, with a U of 3.5 eV on Fe. These results are for that crystal, and the structure that is given is the one from which it began. The new cell is 2.2% smaller, and its gap on the k-mesh is 0.37 eV.", "The k-mesh may be coarse for the vibrations. It wasn't refined further, since a small error in their forces would change the static permittivity by under 4%.", "The least direct gap is only 0.32 eV in PBEsol+U, whose gaps are usually too narrow, so the electronic permittivity and the figures that grow with it may be too large. In our tests r²SCAN's ε∞ was 7% above measurement in GaAs, but 29% in Cu₂O, whose band edge has d states.", "Of the 18.2 that the ions add to the mean permittivity, 3.39 comes from the vibration at 223 cm⁻¹ (kinetic energy 82% Fe), 3.24 from that at 180 cm⁻¹ (79% O) and 1.82 from that at 236 cm⁻¹ (82% Fe). The lowest vibration that adds 0.1 or more is at 99 cm⁻¹ (91% Ba), and adds 1.16. The polar vibrations' mean frequency, weighted by what each adds and taken over inverse squares, is 164 cm⁻¹.", "The lowest optical vibration's kinetic energy is 49% Ba, 24% Pt, 17% O and 10% Fe, and the highest one's 96% O.", "Spin–orbit coupling may invert the bands, and these values, which leave it out, could then be far off.", "With so narrow a gap the electronic permittivity can be far off.", "A separate calculation in HSE06, on the structure that is given, gave a mean electronic permittivity of 7.73. HSE06 was usually the nearer to measurement in our tests on magnets, so this record's electronic permittivity and indices may be too high by more than its known error says. But with so narrow a gap HSE06's can be far off too."]}, "run_times": {"this_property": ["PBEsol+U single point, 6 runs (30 atoms, 32 k-points, spin-polarised): 30 s to 2.2 min each on 4 vCPUs (Intel Xeon), summing to 10 min.", "PBEsol+U single point, 2 runs (30 atoms, spin-polarised): 46 s (147 k-points) and 58 s (192 k-points) on 16 vCPUs (Intel Xeon).", "PBEsol+U search for the lowest filling of the orbitals (30 atoms, 9 k-points, spin-polarised, light settings): 49 s on 4 vCPUs (Intel Xeon).", "PBEsol+U relaxation (30 atoms, 50 k-points, spin-polarised, 8 steps): 40 s on 16 vCPUs (Intel Xeon).", "PBEsol+U single point with band energies, 2 runs (30 atoms, 147 k-points, spin-polarised): 51 s (bands at 7 k-points) and 57 s (bands at 59 k-points) on 16 vCPUs (Intel Xeon).", "PBEsol+U DFPT Γ-point phonons, permittivity and Born charges with their ground state (30 atoms, 147 k-points, further k-points of its own for the field's response, spin-polarised): 23 min on 16 vCPUs (Intel Xeon).", "Together these used 7.9 vCPU-hours."]}}